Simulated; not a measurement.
{"formula": "Sr3Si2As4", "space_group": "C2/c", "property": "point defect", "of": {"defect": "S on As's site", "site": ["As", "8f", 0.245, 0.4334, 0.2523]}, "method": {"name": "HSE06 supercell at one k-point, with the atoms held where r²SCAN+rVV10 left them after a search in PBEsol, and corrected for its size", "program": "VASP 6.6.1, with our DFT code for the band gap and the permittivities, and pydefect 0.10.1 for the correction", "known_error": "Twenty donors' levels were 0.13 eV from measured ones on average, but the eight deeper than 0.1 eV were 0.3 off and the worst 1.2."}, "notes": ["Charges from +1 to −1 were calculated, in a supercell of 54 atoms whose images lie 10.5 Å apart. There, at one mean-value k-point, away from Γ, VASP relaxed eleven defect structures with PBEsol, and then, with r²SCAN+rVV10, the best at each charge that the defect held. A relaxation stops, often at its first step in the second functional, once it is predicted to gain under 4 meV more in the first or 8 meV in the second, and that gain is counted. One that runs out of steps may have up to 50 meV left. The size correction (after Kumagai and Oba) uses a static permittivity of 13.2 to 15.1 by axis. Of two sites it is on the one that is lowest at a charge of +1, by 0.47 eV in PBEsol. Its other charges were started only there, and on another site its levels may differ.", "Only the nearest neighbours are listed, so longer bonds may be left out.", "A shallow level's depth isn't the hybrid's own, since the model takes its mass and permittivity from the study in r²SCAN.", "The remaining notes are on the crystal's structure and ground state.", "The gap in r²SCAN+rVV10 is typically 20 to 30% too narrow, by our tests."], "caution": "Some of these results are doubtful; see the notes after them.", "values": {"host_band_gap_eV": 1.49, "stable_charges": [1, 0], "transition_levels": [{"charges": "+1/0", "above_valence_band_eV": 1.47, "below_conduction_band_eV": 0.03, "kind": "shallow donor"}]}, "structure": {"cell": {"a": 9.197, "b": 16.824, "c": 7.373, "beta": 122.49}, "sites": [["Sr", "4e", 0, 0.0582, 0.25], ["Sr", "4e", 0, 0.5655, 0.25], ["Sr", "4e", 0, 0.8136, 0.25], ["Si", "8f", 0.1514, 0.3209, 0.3441], ["As", "8f", 0.245, 0.4334, 0.2523], ["As", "8f", 0.2467, 0.1968, 0.2816]], "relaxed_in": "r²SCAN+rVV10", "starting_structure": "a measured one from the Crystallography Open Database"}, "ground_state": {"method": "r²SCAN+rVV10", "program": "our DFT code", "energy_above_hull_meV_per_atom": 0, "magnetic_order": "none"}, "notes_on_the_results": {"notes": ["VASP then ran HSE06 on three of the defect's structures and on the perfect cell, with the atoms held. Those are the states that were stable in r²SCAN or might become so, and the hybrid hasn't tested any other charge. The valence-band top is the perfect cell's highest level, moved by r²SCAN's step from its k-point to the true top, and the gap of 1.5 eV is HSE06's by our DFT code.", "As the Fermi level rises through the gap, the defect's charge goes from +1 to 0. (+1/0) is shallow: no deeper state of its electron was found, and a hydrogen-like model with a calculated band mass of 0.41 free-electron masses binds it by roughly 0.027 eV. No negative state was found to be stable in the gap (though the crossing (+1/−1) lies only 0.22 eV inside the conduction band).", "Counting from the valence-band top, the study from r²SCAN+rVV10's energies, in the same gap, has (+1/0) shallow, about 0.027 eV from the conduction-band bottom by a hydrogen-like model.", "At a charge of +1, it has 1 Si at 2.23 Å, where As had 1 Si at 2.33 Å.", "In HSE06 some of the charge is in a band at a charge of 0, so that state is left out.", "These further numbers aren't settled. A state at a charge of 0 isn't counted, since some of the charge is in a band. If it is counted, then by HSE06's own states, at +1, 0 and −1, (+1/0) lies 0.20 eV inside the conduction band. The energy of so spread an electron depends on the cell. At its one k-point, the perfect crystal's lowest empty level lies 0.45 eV above the conduction-band bottom, and the electron gains up to 0.09 eV by exchange with itself."]}, "run_times": {"this_property": ["Our DFT code, r²SCAN single point (18 atoms, 3×3×3 k-mesh): 10 s on 4 vCPUs (AMD EPYC).", "Our DFT code, r²SCAN single point (18 atoms, 90 k-points): 10 s on 16 vCPUs (AMD EPYC).", "Our DFT code, r²SCAN single point with band energies (18 atoms, 3×3×3 k-mesh, bands at 66 k-points): 15 s on 16 vCPUs (AMD EPYC).", "Our DFT code, r²SCAN single point with band energies, 2 runs (18 atoms): 11 s (3×3×3 k-mesh, bands at 5 k-points) and 20 s (40 k-points, bands at 4 k-points) on 4 vCPUs (AMD EPYC).", "Our DFT code, HSE06 single point with band energies (18 atoms, 36 k-points, bands at 5 k-points): 3.0 min on 32 vCPUs (AMD EPYC).", "Our DFT code, r²SCAN DFPT Γ-point phonons, permittivity and Born charges with their ground state (18 atoms, 48 k-points, further k-points of its own for the field's response): 3.0 min on 16 vCPUs (AMD EPYC).", "pydefect, finite-size charge corrections, 12 runs: 3 to 5 s each on 4 vCPUs (AMD EPYC), summing to 44 s.", "Its runs, timed or not, include those on the perfect crystal, and the semilocal search for the defect's structures."]}}